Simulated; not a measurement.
{"formula": "Cs3Ge9(NH3)2", "space_group": "P2_1/c", "property": "Bader charges", "method": {"name": "r²SCAN, with Bader's analysis of the density", "program": "our DFT code", "known_error": "In our tests on over 100 crystals, our DFT code's and VASP's mean charges of an element differed by 0.01 e in the median, and by about 0.3 e at most, in perchlorates, where our DFT code's match a calculation with all the electrons."}, "notes": ["Sites are numbered by element in the order of the structure's list, and are given only where an element's atoms differ by 0.05 e or more.", "A Bader charge is not an oxidation state: in a salt it's usually smaller, and in an alloy it also counts how the atoms share the space.", "Our own script averages the atoms' charges, and gives any maximum of the density on a bond between two like atoms of a non-metal or metalloid to those atoms.", "The remaining notes are on the crystal's structure and ground state.", "The gap in r²SCAN is typically 20 to 30% too narrow, by our tests."], "values": {"mean_charges_e": {"Cs": 0.81, "Ge": -0.25, "N": -1.2, "H": 0.37}, "charges_of_unlike_sites_e": {"Cs1": 0.78, "Cs2": 0.84, "Cs3": 0.79, "Ge1": -0.29, "Ge2": -0.21, "Ge3": -0.26, "Ge4": -0.3, "Ge5": -0.27, "Ge6": -0.21, "Ge7": -0.23, "Ge8": -0.17, "Ge9": -0.32}, "mean_basin_volumes_Å3": {"Cs": 42.3, "Ge": 31.8, "N": 20.9, "H": 4.5}}, "structure": {"cell": {"a": 9.052, "b": 14.26, "c": 17.12, "beta": 118.3}, "sites": [["Cs", "4e", 0.1493, 0.4, 0.1077], ["Cs", "4e", 0.2554, 0.0297, 0.0133], ["Cs", "4e", 0.2806, 0.7304, 0.8427], ["Ge", "4e", 0.1446, 0.1267, 0.1954], ["Ge", "4e", 0.1561, 0.0721, 0.3421], ["Ge", "4e", 0.179, 0.2364, 0.8014], ["Ge", "4e", 0.2982, 0.2094, 0.4604], ["Ge", "4e", 0.3423, 0.643, 0.0998], ["Ge", "4e", 0.4046, 0.0273, 0.2976], ["Ge", "4e", 0.4302, 0.2138, 0.256], ["Ge", "4e", 0.474, 0.074, 0.4582], ["Ge", "4e", 0.4916, 0.205, 0.9043], ["N", "4e", 0.1074, 0.6299, 0.6038], ["N", "4e", 0.3187, 0.5392, 0.3246], ["H", "4e", 0.0306, 0.6777, 0.6107], ["H", "4e", 0.1605, 0.5911, 0.6605], ["H", "4e", 0.2021, 0.6679, 0.6031], ["H", "4e", 0.1908, 0.5414, 0.2912], ["H", "4e", 0.3575, 0.5628, 0.281], ["H", "4e", 0.3494, 0.4695, 0.3336]], "relaxed_in": "r²SCAN", "starting_structure": "a measured one from the Crystallography Open Database"}, "ground_state": {"method": "r²SCAN", "program": "our DFT code", "energy_above_hull_meV_per_atom": 11, "magnetic_order": "none"}, "run_times": {"this_property": ["Our DFT code, r²SCAN single point with Bader charges (80 atoms, 24 k-points): 89 s on 16 vCPUs (Intel Xeon)."]}}